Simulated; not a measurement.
{"series": "A molecule breaks one of a surface atom's bonds (the etchant: HCl; the proton's relay: none; the surface: amorphous SiO₂ with 4.1 F per nm²; the site: 1; the atom's end groups at first: F; the kind of bond: one to the solid; the earlier steps' gas: HF)", "what_changes": "the number of earlier steps on that atom", "about": "These values are gathered from the members' own records, and the series may have further members that aren't given here. A pair of members is compared in the methods that have both. The methods disagree on it if two put it in opposite orders, each by more than any stated margin, and it's otherwise too close to tell if one is within that margin. Signs are counted likewise. A percentage is null where the mean size is within the margin. Agreement between methods doesn't show that they're right.", "quantities": [{"quantity": "the barrier from the lowest earlier minimum on the surface to the saddle, in eV", "methods_and_checks": ["Plane-wave PAW DFT on slabs in VASP 6.6.1, with no zero-point terms. A learned potential proposed the structures, r²SCAN+rVV10 converged them, and any other method is a single point on those. Where 17 saddles from the same search were set against experiments, mostly for small molecules on silicon and metals, r²SCAN+rVV10's energy from the gas was off by 0.38 eV on average (70% of their mean size), and too low in 16. Against seven measured activation energies of eliminations from silanes, halodisilanes and germanes in the gas, r²SCAN+rVV10 with zero-point terms was off by 0.18 eV on average (8%), and missed our mark on the changes between like reactions (0.28 eV off, or about 100% of their mean size). On those molecules ωB97M-V (7%) and CCSD(T) (5%) met our marks. The highest step of one atom's removal didn't predict the measured activation energies of eight whole etches of Si and SiO₂, and missed our mark. Three of those, all by halogens or their atoms, had a stage for which no path to a stable product was found, and the other five were off by 0.8 eV on average (about 80%). These checks, and any counts of repeated searches, are from calculations in our DFT code, another code. The quickest 26 of 28 steps that were searched afresh in both codes had the same sort of outcome, though in one a search found only a part of the path. Their r²SCAN+rVV10 barriers and other energies differed by a mean 0.018 eV (under 2%), and by at most 0.05 eV but for two reaction energies (0.13 and 0.28 eV), whose searches probably found different products. The other 2 weren't compared. RPBE has no dispersion term, so can put a state that dispersion binds, as it does a large adsorbed molecule, far too high. The methods' agreement is therefore also counted without it. A value “on a cluster” is a hybrid's on the slab, corrected to the named method on a cluster that is cut from it, and so isn't independent of that hybrid's."], "members": [{"member": "0, (*O)₃SiF, bond to *O (a back bond)", "note": "Its own record lists a doubt.", "r²SCAN+rVV10": 1.5, "CCSD(T) on a cluster": 1.75, "HSE06-D3(BJ)": 1.54, "rev-vdW-DF2": 1.42, "RPBE": 1.46, "ωB97M-V on a cluster": 1.61}, {"member": "1, (*O)₂SiF₂, bond to *O (a back bond)", "note": "Its own record lists a doubt.", "r²SCAN+rVV10": 1.3, "CCSD(T) on a cluster": 1.59, "HSE06-D3(BJ)": 1.36, "rev-vdW-DF2": 1.24, "RPBE": 1.59, "ωB97M-V on a cluster": 1.45}, {"member": "2, (*O)SiF₃, bond to *O (a back bond)", "note": "Its own record lists a doubt.", "r²SCAN+rVV10": 1.34, "CCSD(T) on a cluster": 1.72, "HSE06-D3(BJ)": 1.47, "rev-vdW-DF2": 1.34, "RPBE": 1.76, "ωB97M-V on a cluster": 1.56}], "agreement": {"margin": 0.03, "all methods but CCSD(T) on a cluster and RPBE and ωB97M-V on a cluster": {"on_each_member's_sign": {"agree": 3, "disagree": 0}, "on_each_pair's_order": {"agree": 3, "disagree": 0}}, "all methods": {"on_each_member's_sign": {"agree": 3, "disagree": 0}, "on_each_pair's_order": {"agree": 1, "disagree": 2}}, "HSE06-D3(BJ) against r²SCAN+rVV10": {"on_each_member's_sign": {"agree": 3, "disagree": 0}, "on_each_pair's_order": {"agree": 3, "disagree": 0}, "mean_difference": 0.0767, "mean_absolute_difference_as_percent_of_the_mean_size": 5.6, "mean_absolute_difference_in_changes_between_members_as_percent_of_their_mean_size": 45.0}, "rev-vdW-DF2 against r²SCAN+rVV10": {"on_each_member's_sign": {"agree": 3, "disagree": 0}, "on_each_pair's_order": {"agree": 3, "disagree": 0}, "mean_difference": -0.0467, "mean_absolute_difference_as_percent_of_the_mean_size": 3.4, "mean_absolute_difference_in_changes_between_members_as_percent_of_their_mean_size": 40.0}, "CCSD(T) on a cluster against r²SCAN+rVV10": {"on_each_member's_sign": {"agree": 3, "disagree": 0}, "on_each_pair's_order": {"agree": 2, "disagree": 0, "too_close_to_tell": 1}, "mean_difference": 0.307, "mean_absolute_difference_as_percent_of_the_mean_size": 22.2, "mean_absolute_difference_in_changes_between_members_as_percent_of_their_mean_size": 65.0}, "RPBE against r²SCAN+rVV10": {"on_each_member's_sign": {"agree": 3, "disagree": 0}, "on_each_pair's_order": {"agree": 1, "disagree": 2}, "mean_difference": 0.223, "mean_absolute_difference_as_percent_of_the_mean_size": 18.1, "mean_absolute_difference_in_changes_between_members_as_percent_of_their_mean_size": 230.0}, "ωB97M-V on a cluster against r²SCAN+rVV10": {"on_each_member's_sign": {"agree": 3, "disagree": 0}, "on_each_pair's_order": {"agree": 3, "disagree": 0}, "mean_difference": 0.16, "mean_absolute_difference_as_percent_of_the_mean_size": 11.6, "mean_absolute_difference_in_changes_between_members_as_percent_of_their_mean_size": 55.0}}}, {"quantity": "the largest rise on the whole way from the reactants to the products, any desorption included, in eV", "methods_and_checks": ["Plane-wave PAW DFT on slabs in VASP 6.6.1, with no zero-point terms. A learned potential proposed the structures, r²SCAN+rVV10 converged them, and any other method is a single point on those. Where 17 saddles from the same search were set against experiments, mostly for small molecules on silicon and metals, r²SCAN+rVV10's energy from the gas was off by 0.38 eV on average (70% of their mean size), and too low in 16. Against seven measured activation energies of eliminations from silanes, halodisilanes and germanes in the gas, r²SCAN+rVV10 with zero-point terms was off by 0.18 eV on average (8%), and missed our mark on the changes between like reactions (0.28 eV off, or about 100% of their mean size). On those molecules ωB97M-V (7%) and CCSD(T) (5%) met our marks. The highest step of one atom's removal didn't predict the measured activation energies of eight whole etches of Si and SiO₂, and missed our mark. Three of those, all by halogens or their atoms, had a stage for which no path to a stable product was found, and the other five were off by 0.8 eV on average (about 80%). These checks, and any counts of repeated searches, are from calculations in our DFT code, another code. The quickest 26 of 28 steps that were searched afresh in both codes had the same sort of outcome, though in one a search found only a part of the path. Their r²SCAN+rVV10 barriers and other energies differed by a mean 0.018 eV (under 2%), and by at most 0.05 eV but for two reaction energies (0.13 and 0.28 eV), whose searches probably found different products. The other 2 weren't compared. RPBE has no dispersion term, so can put a state that dispersion binds, as it does a large adsorbed molecule, far too high. The methods' agreement is therefore also counted without it. A value “on a cluster” is a hybrid's on the slab, corrected to the named method on a cluster that is cut from it, and so isn't independent of that hybrid's."], "members": [{"member": "0, (*O)₃SiF, bond to *O (a back bond)", "note": "Its own record lists a doubt.", "r²SCAN+rVV10": 1.5, "CCSD(T) on a cluster": 1.75, "HSE06-D3(BJ)": 1.54, "rev-vdW-DF2": 1.42, "RPBE": 1.55, "ωB97M-V on a cluster": 1.61}, {"member": "1, (*O)₂SiF₂, bond to *O (a back bond)", "note": "Its own record lists a doubt.", "r²SCAN+rVV10": 1.3, "CCSD(T) on a cluster": 1.59, "HSE06-D3(BJ)": 1.36, "rev-vdW-DF2": 1.24, "RPBE": 1.63, "ωB97M-V on a cluster": 1.45}, {"member": "2, (*O)SiF₃, bond to *O (a back bond)", "note": "Its own record lists a doubt.", "r²SCAN+rVV10": 1.34, "CCSD(T) on a cluster": 1.72, "HSE06-D3(BJ)": 1.47, "rev-vdW-DF2": 1.34, "RPBE": 1.95, "ωB97M-V on a cluster": 1.56}], "agreement": {"margin": 0.03, "all methods but CCSD(T) on a cluster and RPBE and ωB97M-V on a cluster": {"on_each_member's_sign": {"agree": 3, "disagree": 0}, "on_each_pair's_order": {"agree": 3, "disagree": 0}}, "all methods": {"on_each_member's_sign": {"agree": 3, "disagree": 0}, "on_each_pair's_order": {"agree": 1, "disagree": 2}}, "HSE06-D3(BJ) against r²SCAN+rVV10": {"on_each_member's_sign": {"agree": 3, "disagree": 0}, "on_each_pair's_order": {"agree": 3, "disagree": 0}, "mean_difference": 0.0767, "mean_absolute_difference_as_percent_of_the_mean_size": 5.6, "mean_absolute_difference_in_changes_between_members_as_percent_of_their_mean_size": 45.0}, "rev-vdW-DF2 against r²SCAN+rVV10": {"on_each_member's_sign": {"agree": 3, "disagree": 0}, "on_each_pair's_order": {"agree": 3, "disagree": 0}, "mean_difference": -0.0467, "mean_absolute_difference_as_percent_of_the_mean_size": 3.4, "mean_absolute_difference_in_changes_between_members_as_percent_of_their_mean_size": 40.0}, "CCSD(T) on a cluster against r²SCAN+rVV10": {"on_each_member's_sign": {"agree": 3, "disagree": 0}, "on_each_pair's_order": {"agree": 2, "disagree": 0, "too_close_to_tell": 1}, "mean_difference": 0.307, "mean_absolute_difference_as_percent_of_the_mean_size": 22.2, "mean_absolute_difference_in_changes_between_members_as_percent_of_their_mean_size": 65.0}, "RPBE against r²SCAN+rVV10": {"on_each_member's_sign": {"agree": 3, "disagree": 0}, "on_each_pair's_order": {"agree": 1, "disagree": 2}, "mean_difference": 0.33, "mean_absolute_difference_as_percent_of_the_mean_size": 23.9, "mean_absolute_difference_in_changes_between_members_as_percent_of_their_mean_size": 280.0}, "ωB97M-V on a cluster against r²SCAN+rVV10": {"on_each_member's_sign": {"agree": 3, "disagree": 0}, "on_each_pair's_order": {"agree": 3, "disagree": 0}, "mean_difference": 0.16, "mean_absolute_difference_as_percent_of_the_mean_size": 11.6, "mean_absolute_difference_in_changes_between_members_as_percent_of_their_mean_size": 55.0}}}, {"quantity": "the saddle's energy from the gas, in eV", "methods_and_checks": ["Plane-wave PAW DFT on slabs in VASP 6.6.1, with no zero-point terms. A learned potential proposed the structures, r²SCAN+rVV10 converged them, and any other method is a single point on those. Where 17 saddles from the same search were set against experiments, mostly for small molecules on silicon and metals, r²SCAN+rVV10's energy from the gas was off by 0.38 eV on average (70% of their mean size), and too low in 16. Against seven measured activation energies of eliminations from silanes, halodisilanes and germanes in the gas, r²SCAN+rVV10 with zero-point terms was off by 0.18 eV on average (8%), and missed our mark on the changes between like reactions (0.28 eV off, or about 100% of their mean size). On those molecules ωB97M-V (7%) and CCSD(T) (5%) met our marks. The highest step of one atom's removal didn't predict the measured activation energies of eight whole etches of Si and SiO₂, and missed our mark. Three of those, all by halogens or their atoms, had a stage for which no path to a stable product was found, and the other five were off by 0.8 eV on average (about 80%). These checks, and any counts of repeated searches, are from calculations in our DFT code, another code. The quickest 26 of 28 steps that were searched afresh in both codes had the same sort of outcome, though in one a search found only a part of the path. Their r²SCAN+rVV10 barriers and other energies differed by a mean 0.018 eV (under 2%), and by at most 0.05 eV but for two reaction energies (0.13 and 0.28 eV), whose searches probably found different products. The other 2 weren't compared. RPBE has no dispersion term, so can put a state that dispersion binds, as it does a large adsorbed molecule, far too high. The methods' agreement is therefore also counted without it. A value “on a cluster” is a hybrid's on the slab, corrected to the named method on a cluster that is cut from it, and so isn't independent of that hybrid's."], "members": [{"member": "0, (*O)₃SiF, bond to *O (a back bond)", "note": "Its own record lists a doubt.", "r²SCAN+rVV10": 1.22, "CCSD(T) on a cluster": 1.45, "HSE06-D3(BJ)": 1.22, "rev-vdW-DF2": 1.15, "RPBE": 1.55, "ωB97M-V on a cluster": 1.31}, {"member": "1, (*O)₂SiF₂, bond to *O (a back bond)", "note": "Its own record lists a doubt.", "r²SCAN+rVV10": 1.04, "CCSD(T) on a cluster": 1.33, "HSE06-D3(BJ)": 1.1, "rev-vdW-DF2": 1.01, "RPBE": 1.63, "ωB97M-V on a cluster": 1.19}, {"member": "2, (*O)SiF₃, bond to *O (a back bond)", "note": "Its own record lists a doubt.", "r²SCAN+rVV10": 1.08, "CCSD(T) on a cluster": 1.51, "HSE06-D3(BJ)": 1.25, "rev-vdW-DF2": 1.13, "RPBE": 1.95, "ωB97M-V on a cluster": 1.34}], "agreement": {"margin": 0.03, "all methods but CCSD(T) on a cluster and RPBE and ωB97M-V on a cluster": {"on_each_member's_sign": {"agree": 3, "disagree": 0}, "on_each_pair's_order": {"agree": 2, "disagree": 0, "too_close_to_tell": 1}}, "all methods": {"on_each_member's_sign": {"agree": 3, "disagree": 0}, "on_each_pair's_order": {"agree": 1, "disagree": 2}}, "HSE06-D3(BJ) against r²SCAN+rVV10": {"on_each_member's_sign": {"agree": 3, "disagree": 0}, "on_each_pair's_order": {"agree": 2, "disagree": 0, "too_close_to_tell": 1}, "mean_difference": 0.0767, "mean_absolute_difference_as_percent_of_the_mean_size": 6.9, "mean_absolute_difference_in_changes_between_members_as_percent_of_their_mean_size": 94.4}, "rev-vdW-DF2 against r²SCAN+rVV10": {"on_each_member's_sign": {"agree": 3, "disagree": 0}, "on_each_pair's_order": {"agree": 2, "disagree": 0, "too_close_to_tell": 1}, "mean_difference": -0.0167, "mean_absolute_difference_as_percent_of_the_mean_size": 4.5, "mean_absolute_difference_in_changes_between_members_as_percent_of_their_mean_size": 66.7}, "CCSD(T) on a cluster against r²SCAN+rVV10": {"on_each_member's_sign": {"agree": 3, "disagree": 0}, "on_each_pair's_order": {"agree": 2, "disagree": 1}, "mean_difference": 0.317, "mean_absolute_difference_as_percent_of_the_mean_size": 28.4, "mean_absolute_difference_in_changes_between_members_as_percent_of_their_mean_size": 111.1}, "RPBE against r²SCAN+rVV10": {"on_each_member's_sign": {"agree": 3, "disagree": 0}, "on_each_pair's_order": {"agree": 1, "disagree": 2}, "mean_difference": 0.597, "mean_absolute_difference_as_percent_of_the_mean_size": 53.6, "mean_absolute_difference_in_changes_between_members_as_percent_of_their_mean_size": 300.0}, "ωB97M-V on a cluster against r²SCAN+rVV10": {"on_each_member's_sign": {"agree": 3, "disagree": 0}, "on_each_pair's_order": {"agree": 2, "disagree": 0, "too_close_to_tell": 1}, "mean_difference": 0.167, "mean_absolute_difference_as_percent_of_the_mean_size": 15.0, "mean_absolute_difference_in_changes_between_members_as_percent_of_their_mean_size": 94.4}}}, {"quantity": "the adsorption energy, in eV", "methods_and_checks": ["Plane-wave PAW DFT on slabs in VASP 6.6.1, with no zero-point terms. A learned potential proposed the structures, r²SCAN+rVV10 converged them, and any other method is a single point on those. Where 17 saddles from the same search were set against experiments, mostly for small molecules on silicon and metals, r²SCAN+rVV10's energy from the gas was off by 0.38 eV on average (70% of their mean size), and too low in 16. Against seven measured activation energies of eliminations from silanes, halodisilanes and germanes in the gas, r²SCAN+rVV10 with zero-point terms was off by 0.18 eV on average (8%), and missed our mark on the changes between like reactions (0.28 eV off, or about 100% of their mean size). On those molecules ωB97M-V (7%) and CCSD(T) (5%) met our marks. The highest step of one atom's removal didn't predict the measured activation energies of eight whole etches of Si and SiO₂, and missed our mark. Three of those, all by halogens or their atoms, had a stage for which no path to a stable product was found, and the other five were off by 0.8 eV on average (about 80%). These checks, and any counts of repeated searches, are from calculations in our DFT code, another code. The quickest 26 of 28 steps that were searched afresh in both codes had the same sort of outcome, though in one a search found only a part of the path. Their r²SCAN+rVV10 barriers and other energies differed by a mean 0.018 eV (under 2%), and by at most 0.05 eV but for two reaction energies (0.13 and 0.28 eV), whose searches probably found different products. The other 2 weren't compared. RPBE has no dispersion term, so can put a state that dispersion binds, as it does a large adsorbed molecule, far too high. The methods' agreement is therefore also counted without it. A value “on a cluster” is a hybrid's on the slab, corrected to the named method on a cluster that is cut from it, and so isn't independent of that hybrid's."], "members": [{"member": "0, (*O)₃SiF, bond to *O (a back bond)", "note": "Its own record lists a doubt.", "r²SCAN+rVV10": -0.28, "CCSD(T) on a cluster": -0.3, "HSE06-D3(BJ)": -0.31, "rev-vdW-DF2": -0.26, "RPBE": 0.1, "ωB97M-V on a cluster": -0.3}, {"member": "1, (*O)₂SiF₂, bond to *O (a back bond)", "note": "Its own record lists a doubt.", "r²SCAN+rVV10": -0.26, "CCSD(T) on a cluster": -0.25, "HSE06-D3(BJ)": -0.26, "rev-vdW-DF2": -0.23, "RPBE": 0.04, "ωB97M-V on a cluster": -0.26}, {"member": "2, (*O)SiF₃, bond to *O (a back bond)", "note": "Its own record lists a doubt.", "r²SCAN+rVV10": -0.26, "CCSD(T) on a cluster": -0.21, "HSE06-D3(BJ)": -0.23, "rev-vdW-DF2": -0.21, "RPBE": 0.19, "ωB97M-V on a cluster": -0.22}], "agreement": {"margin": 0.03, "all methods but CCSD(T) on a cluster and RPBE and ωB97M-V on a cluster": {"on_each_member's_sign": {"agree": 3, "disagree": 0}, "on_each_pair's_order": {"agree": 0, "disagree": 0, "too_close_to_tell": 3}}, "all methods": {"on_each_member's_sign": {"agree": 0, "disagree": 3}, "on_each_pair's_order": {"agree": 0, "disagree": 1, "too_close_to_tell": 2}}, "HSE06-D3(BJ) against r²SCAN+rVV10": {"on_each_member's_sign": {"agree": 3, "disagree": 0}, "on_each_pair's_order": {"agree": 0, "disagree": 0, "too_close_to_tell": 3}, "mean_difference": 0.0, "mean_absolute_difference_as_percent_of_the_mean_size": 7.5, "mean_absolute_difference_in_changes_between_members_as_percent_of_their_mean_size": null}, "rev-vdW-DF2 against r²SCAN+rVV10": {"on_each_member's_sign": {"agree": 3, "disagree": 0}, "on_each_pair's_order": {"agree": 0, "disagree": 0, "too_close_to_tell": 3}, "mean_difference": 0.0333, "mean_absolute_difference_as_percent_of_the_mean_size": 12.5, "mean_absolute_difference_in_changes_between_members_as_percent_of_their_mean_size": null}, "CCSD(T) on a cluster against r²SCAN+rVV10": {"on_each_member's_sign": {"agree": 3, "disagree": 0}, "on_each_pair's_order": {"agree": 0, "disagree": 0, "too_close_to_tell": 3}, "mean_difference": 0.0133, "mean_absolute_difference_as_percent_of_the_mean_size": 10.0, "mean_absolute_difference_in_changes_between_members_as_percent_of_their_mean_size": null}, "RPBE against r²SCAN+rVV10": {"on_each_member's_sign": {"agree": 0, "disagree": 3}, "on_each_pair's_order": {"agree": 0, "disagree": 0, "too_close_to_tell": 3}, "mean_difference": 0.377, "mean_absolute_difference_as_percent_of_the_mean_size": 141.2, "mean_absolute_difference_in_changes_between_members_as_percent_of_their_mean_size": null}, "ωB97M-V on a cluster against r²SCAN+rVV10": {"on_each_member's_sign": {"agree": 3, "disagree": 0}, "on_each_pair's_order": {"agree": 0, "disagree": 0, "too_close_to_tell": 3}, "mean_difference": 0.00667, "mean_absolute_difference_as_percent_of_the_mean_size": 7.5, "mean_absolute_difference_in_changes_between_members_as_percent_of_their_mean_size": null}}}, {"quantity": "the reaction energy, in eV", "methods_and_checks": ["Plane-wave PAW DFT on slabs in VASP 6.6.1, with no zero-point terms. A learned potential proposed the structures, r²SCAN+rVV10 converged them, and any other method is a single point on those. Where 17 saddles from the same search were set against experiments, mostly for small molecules on silicon and metals, r²SCAN+rVV10's energy from the gas was off by 0.38 eV on average (70% of their mean size), and too low in 16. Against seven measured activation energies of eliminations from silanes, halodisilanes and germanes in the gas, r²SCAN+rVV10 with zero-point terms was off by 0.18 eV on average (8%), and missed our mark on the changes between like reactions (0.28 eV off, or about 100% of their mean size). On those molecules ωB97M-V (7%) and CCSD(T) (5%) met our marks. The highest step of one atom's removal didn't predict the measured activation energies of eight whole etches of Si and SiO₂, and missed our mark. Three of those, all by halogens or their atoms, had a stage for which no path to a stable product was found, and the other five were off by 0.8 eV on average (about 80%). These checks, and any counts of repeated searches, are from calculations in our DFT code, another code. The quickest 26 of 28 steps that were searched afresh in both codes had the same sort of outcome, though in one a search found only a part of the path. Their r²SCAN+rVV10 barriers and other energies differed by a mean 0.018 eV (under 2%), and by at most 0.05 eV but for two reaction energies (0.13 and 0.28 eV), whose searches probably found different products. The other 2 weren't compared. RPBE has no dispersion term, so can put a state that dispersion binds, as it does a large adsorbed molecule, far too high. The methods' agreement is therefore also counted without it. A value “on a cluster” is a hybrid's on the slab, corrected to the named method on a cluster that is cut from it, and so isn't independent of that hybrid's."], "members": [{"member": "0, (*O)₃SiF, bond to *O (a back bond)", "note": "Its own record lists a doubt. It's to the lowest product found, which is at another bond or site than the path. The path's own is -0.67 eV in r²SCAN+rVV10.", "r²SCAN+rVV10": -0.75, "HSE06-D3(BJ)": -0.86, "rev-vdW-DF2": -0.76, "RPBE": -0.7}, {"member": "1, (*O)₂SiF₂, bond to *O (a back bond)", "note": "Its own record lists a doubt. It's to the lowest product found, which is at another bond or site than the path. The path's own is +0.14 eV in r²SCAN+rVV10.", "r²SCAN+rVV10": -0.17, "HSE06-D3(BJ)": -0.15, "rev-vdW-DF2": -0.14, "RPBE": 0.35}, {"member": "2, (*O)SiF₃, bond to *O (a back bond)", "note": "Its own record lists a doubt.", "r²SCAN+rVV10": 0.51, "CCSD(T) on a cluster": 0.62, "HSE06-D3(BJ)": 0.51, "rev-vdW-DF2": 0.39, "RPBE": -0.13, "ωB97M-V on a cluster": 0.55}], "agreement": {"margin": 0.03, "all methods but RPBE and CCSD(T) on a cluster and ωB97M-V on a cluster": {"on_each_member's_sign": {"agree": 3, "disagree": 0}, "on_each_pair's_order": {"agree": 3, "disagree": 0}}, "all methods": {"on_each_member's_sign": {"agree": 1, "disagree": 2}, "on_each_pair's_order": {"agree": 2, "disagree": 1}}, "HSE06-D3(BJ) against r²SCAN+rVV10": {"on_each_member's_sign": {"agree": 3, "disagree": 0}, "on_each_pair's_order": {"agree": 3, "disagree": 0}, "mean_difference": -0.03, "mean_absolute_difference_as_percent_of_the_mean_size": 9.1, "mean_absolute_difference_in_changes_between_members_as_percent_of_their_mean_size": 10.3}, "rev-vdW-DF2 against r²SCAN+rVV10": {"on_each_member's_sign": {"agree": 3, "disagree": 0}, "on_each_pair's_order": {"agree": 3, "disagree": 0}, "mean_difference": -0.0333, "mean_absolute_difference_as_percent_of_the_mean_size": 11.2, "mean_absolute_difference_in_changes_between_members_as_percent_of_their_mean_size": 11.9}, "RPBE against r²SCAN+rVV10": {"on_each_member's_sign": {"agree": 1, "disagree": 2}, "on_each_pair's_order": {"agree": 2, "disagree": 1}, "mean_difference": -0.0233, "mean_absolute_difference_as_percent_of_the_mean_size": 84.6, "mean_absolute_difference_in_changes_between_members_as_percent_of_their_mean_size": 92.1}}}]}